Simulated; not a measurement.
{"formula": "Ca3FeRhO6", "space_group": "R-3c", "property": "effective masses", "method": {"name": "r²SCAN+U without spin–orbit coupling or phonons, as the bare bands' conductivity masses, averaged over each edge's carriers at 300 K", "program": "The DFT code and BoltzTraP2 26.3.1"}, "notes": ["A carrier's mass is the harmonic mean over directions.", "The distance to the next band is the least at one k-point, among the states within 0.1 eV of the edge.", "The masses are averaged over magnetic domains.", "The moments are held in their order, which a real crystal may have lost at 300 K. Another order, even of nearly the same energy, can halve or double a heavy mass.", "These masses can depend strongly on the U, and with the same U two codes differed by a quarter in one of our tests. Real carriers in such a crystal may hop as small polarons, which are left out.", "The remaining notes are on the crystal's structure and ground state.", "In our tests on oxides, the gap in r²SCAN with a U missed measured ones by 0.5 eV on average, and was about as often too wide as too narrow.", "r²SCAN+U can choose the wrong magnetic order, or give one to a crystal that really has none."], "caution": "Some of these results are doubtful; see the notes after them.", "values": {"electron_mass_mₑ": 20, "electron_masses_by_direction_mₑ": {"in the ab plane": 16, "along c": 36}, "electron_density_of_states_mass_mₑ": 12, "effective_density_of_conduction_states_at_300_K_per_cm3": 1e+21, "distance_to_the_next_conduction_band_of_its_spin_eV": 0.0, "hole_mass_mₑ": 3.7, "hole_masses_by_direction_mₑ": {"in the ab plane": 6.8, "along c": 1.9}, "hole_density_of_states_mass_mₑ": 4.1, "effective_density_of_valence_states_at_300_K_per_cm3": 2.1e+20, "distance_to_the_next_valence_band_of_its_spin_eV": 0.0}, "structure": {"cell": {"a": 9.145, "c": 10.782}, "sites": [["Ca", "18e", 0.3691, 0, 0.25], ["Fe", "6a", 0, 0, 0.25], ["Rh", "6b", 0, 0, 0], ["O", "36f", 0.0204, 0.1785, 0.3792]], "relaxed_in": "r²SCAN+U (U = 2.5 eV on Fe)", "starting_structure": "a measured one from the Crystallography Open Database"}, "ground_state": {"method": "r²SCAN+U", "program": "dft", "energy_above_hull_meV_per_atom": 10, "magnetic_order": "antiferromagnetic"}, "notes_on_the_results": {"notes": ["The gap of these bands, 1.68 eV, is well under HSE06's, 2.84, but HSE06 can overstate the gaps of such compounds, so either may be the nearer.", "The magnetic cell is twice as large as the crystal's primitive cell. That folds the bands, so the next band can be the same one, brought from another wavevector."], "on_the_method": {"known_error": "We have no test on magnets or on bands as narrow as its electrons' and holes', whose masses depend strongly on the functional and the U, and whose real carriers often hop as small polarons."}}, "run_times": {"this_property": ["r²SCAN+U single point with band energies, 7 runs (44 atoms, 80 k-points, spin-polarised): from 1.8 min (bands at 38 k-points) to 7.0 min (bands at 137 k-points) on 16 vCPUs, summing to 35 min.", "BoltzTraP2, band interpolation and Boltzmann transport (44 atoms, 30 bands, 396 irreducible k-points): 8 s on 4 vCPUs (Intel Xeon).", "Together these used 9.4 vCPU-hours."]}}